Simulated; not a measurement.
{"material": "SrHg2", "space_group": "Imma (74)", "method": "Plane-wave PAW DFT in our DFT code, on a perfect, fully ordered crystal, which may really be disordered, or stable only at another pressure or temperature. The main method, r²SCAN, relaxed it at 0 K within its space group, and searched its primitive cell for a lower electronic or magnetic state. Its Fermi surface is in r²SCAN, PBEsol, LAK (the meta-GGA of Lebeda, Aschebrock and Kümmel), HSE06 and r²SCAN with spin–orbit coupling, all from that structure and any moments, with no further search. Spin–orbit coupling is left out unless it's named. The interpolated bands were cut into sheets at a row of energies, for a thermal mean at 295 K, and Chambers's formula was summed over the electrons' semiclassical orbits on them, without magnetic breakdown. Except in any section on phonons, the scattering isn't calculated. Every state is assumed to have either the same mean free path λ or the same relaxation time, whose size then cancels from the weak-field Hall coefficient. In r²SCAN, PBEsol, LAK, HSE06 and r²SCAN with spin–orbit coupling the sheets are the program's coarser ones, since the run with the usual ones failed. The Hall tensors for assumed scattering in r²SCAN, PBEsol, LAK, HSE06 and r²SCAN with spin–orbit coupling, at 295 K, and any bands' parts of them, come instead from further runs, in which our own code summed the weak-field limit of Chambers's formula over the sheets' triangles, with no orbits. Those sheets were cut at the usual accuracy, though in r²SCAN, PBEsol, LAK, HSE06 and r²SCAN with spin–orbit coupling without the program's optional refinement.", "definitions": "The Hall tensor R is that of E = (R B) × J, and is negative for electrons. Its mean is a third of its trace. The Hall density is 1/|eR|, from that mean, and counts the carriers only for a single round pocket. ρλ is the resistivity times an equal path, and its mean is that of the mean conductivity. The Hall mobility is the size of the mean R over the mean resistivity, so in an anisotropic metal it mixes directions. It's left out where the anisotropy is extreme, or puts it above the mobility for every choice of axes. The ballistic conductance is per area of the named plane. x lies along a, y in the plane of a and b, and z at right angles to both.", "tests": "Our tests, as shares of a Hall tensor's largest component (or of 0.5e-10 m³/C, if that is more), for assumed scattering: in the main method, finer meshes and sheets moved about 4,000 metals' tensors at 0 K by a median 0.3%, about one in 100 by over 10%, and the worst by 56%. Our own sum over the triangles stands in for the orbits where the usual sheets failed, where ρλ differs over tenfold between directions, or where the tensors at 0 and 295 K lie very far apart. In PBEsol, VASP with BoltzTraP2 repeated 131 cells of up to 8 atoms within a median 2.5% for equal paths and 5% for equal times, though a tenth were over about 20% off, and the worst 73%. The finer settings moved the mean transverse magnetoresistance at 100 T nm by a median 0.3% of itself and up to 20%, where it's over 0.001%. HSE06's k-mesh is twice as coarse as the others', and neither it nor the phonons' meshes were tested.", "lab_check": "Our Hall coefficients missed their lab check, which was fixed beforehand for equal paths. In 15 nonmagnetic compounds at room temperature, two of them silicides and none an aluminide, the main method's differed from the measured ones by a median 59%, with one sign wrong, and 5 of 14 elements' signs were wrong too. For equal times the compounds' differed by 57%, with no sign wrong. With the phonons' own scattering they differed by 39%, with no sign wrong, in the 14 that gave a value. Most of the measurements are of films or were read off figures, and three doubtful ones were left out. Other studies of three of our worst misses, which we looked for only afterwards, differ from those used by up to tenfold and lie nearer to ours, so these figures may overstate our errors up to twofold.", "series": ["The Hg–Sr system: Hall coefficients", "Crystals in Imma with 4 Hg and 2 X in the primitive cell: Hall coefficients", "Crystals in Imma with 2 Sr and 4 X in the primitive cell: Hall coefficients"], "doubts": ["Some of these results are doubtful; see the notes after them."], "with_the_phonons'_scattering": "Its phonons weren't calculated, so its stability is unchecked too.", "Hall_coefficient_at_295_K_for_assumed_scattering_1e-10_m3_C": {"r²SCAN": {"equal_mean_free_paths": {"field along a": -0.33, "field along b": 8.82, "field along c": -0.801, "mean": 2.56}, "equal_relaxation_times": {"field along a": 2.83, "field along b": 17.6, "field along c": 1.64, "mean": 7.36}}, "PBEsol": {"equal_mean_free_paths": {"field along a": -1.98, "field along b": 7.18, "field along c": -2.37, "mean": 0.944}, "equal_relaxation_times": {"field along a": 2.53, "field along b": 14.5, "field along c": 0.828, "mean": 5.94}}, "LAK": {"equal_mean_free_paths": {"field along a": -0.333, "field along b": 8.54, "field along c": -0.56, "mean": 2.55}, "equal_relaxation_times": {"field along a": 2.7, "field along b": 16.3, "field along c": 1.5, "mean": 6.85}}, "HSE06": {"equal_mean_free_paths": {"field along a": 0.176, "field along b": 9.05, "field along c": -0.214, "mean": 3.01}, "equal_relaxation_times": {"field along a": 2.85, "field along b": 16.7, "field along c": 1.92, "mean": 7.17}}, "r²SCAN with spin–orbit coupling": {"equal_mean_free_paths": {"field along a": -0.043, "field along b": 10.9, "field along c": -0.922, "mean": 3.31}, "equal_relaxation_times": {"field along a": 2.9, "field along b": 21.3, "field along c": 1.62, "mean": 8.6}}}, "its_mean_for_equal_paths": {"sign": "All 5 methods with a value have it positive, though they share that assumption.", "range_across_methods_1e-10_m3_C": 2.37, "as_percent_of_their_mean_size": 96.0}, "from_that_mean": {"r²SCAN": {"sign": "as of holes", "Hall_density_1e22_per_cm3": 2.43, "Hall_density_per_atom": 0.695, "Hall_mobility_for_each_nm_of_path_cm2_V_s": 1.39}, "PBEsol": {"sign": "as of holes", "Hall_density_1e22_per_cm3": 6.61, "Hall_density_per_atom": 1.89, "Hall_mobility_for_each_nm_of_path_cm2_V_s": 0.55}, "LAK": {"sign": "as of holes", "Hall_density_1e22_per_cm3": 2.45, "Hall_density_per_atom": 0.699, "Hall_mobility_for_each_nm_of_path_cm2_V_s": 1.37}, "HSE06": {"sign": "as of holes", "Hall_density_1e22_per_cm3": 2.08, "Hall_density_per_atom": 0.593, "Hall_mobility_for_each_nm_of_path_cm2_V_s": 1.65}, "r²SCAN with spin–orbit coupling": {"sign": "as of holes", "Hall_density_1e22_per_cm3": 1.89, "Hall_density_per_atom": 0.538, "Hall_mobility_for_each_nm_of_path_cm2_V_s": 1.65}}, "by_band_in_r²SCAN_for_equal_paths": {"about": "The bands near the Fermi level, upwards in energy, but for those with next to no part. Two that a screw axis sticks together on a face of the zone count as one.", "bands": [{"percent_of_the_conductivity": 3.7, "part_of_the_mean_Hall_coefficient_1e-10_m3_C": 1.53}, {"percent_of_the_conductivity": 54.0, "part_of_the_mean_Hall_coefficient_1e-10_m3_C": 4.16}, {"percent_of_the_conductivity": 40.9, "part_of_the_mean_Hall_coefficient_1e-10_m3_C": -2.46}, {"percent_of_the_conductivity": 1.5, "part_of_the_mean_Hall_coefficient_1e-10_m3_C": -0.669}]}, "magnetoresistance": {"about": "The rise of the resistivity in a field, in % and to no finer than 0.001, for equal paths. It depends only on the field times the path. A mean is over fields and currents along x, y and z. These values have no lab check.", "transverse_mean": {"r²SCAN": {"100 T nm": 3.0, "1000 T nm": 62.0}, "PBEsol": {"100 T nm": 3.4, "1000 T nm": 70.0}, "LAK": {"100 T nm": 3.1, "1000 T nm": 63.0}, "HSE06": {"100 T nm": 2.9, "1000 T nm": 59.0}, "r²SCAN with spin–orbit coupling": {"100 T nm": 2.4, "1000 T nm": 56.0}}, "longitudinal_mean": {"r²SCAN": {"100 T nm": 1.3, "1000 T nm": 20.0}, "PBEsol": {"100 T nm": 1.5, "1000 T nm": 23.0}, "LAK": {"100 T nm": 1.3, "1000 T nm": 22.0}, "HSE06": {"100 T nm": 1.2, "1000 T nm": 20.0}, "r²SCAN with spin–orbit coupling": {"100 T nm": 0.88, "1000 T nm": 19.0}}, "in_r²SCAN_at_100_T_nm": {"field along x": {"current along x": 1.4, "current along y": 2.0, "current along z": 3.7}, "field along y": {"current along x": 2.5, "current along y": 0.55, "current along z": 5.1}, "field along z": {"current along x": 2.9, "current along y": 2.1, "current along z": 1.8}}}, "Fermi_surface": {"r²SCAN": {"rho_lambda_1e-16_ohm_m2": {"along a": 18.5, "along b": 17.4, "along c": 19.5, "mean": 18.4}, "mean_speed_1e5_m_s": 6.6, "ballistic_conductance_1e15_S_m2": {"(001)": 0.383, "(100)": 0.383, "(010)": 0.377, "(110)": 0.421, "(101)": 0.393, "(011)": 0.424, "(111)": 0.42}}, "PBEsol": {"rho_lambda_1e-16_ohm_m2": {"along a": 16.6, "along b": 16.8, "along c": 18.2, "mean": 17.2}, "mean_speed_1e5_m_s": 6.18, "ballistic_conductance_1e15_S_m2": {"(001)": 0.414, "(100)": 0.421, "(010)": 0.396, "(110)": 0.456, "(101)": 0.43, "(011)": 0.448, "(111)": 0.455}}, "LAK": {"rho_lambda_1e-16_ohm_m2": {"along a": 18.4, "along b": 17.8, "along c": 19.6, "mean": 18.6}, "mean_speed_1e5_m_s": 6.45, "ballistic_conductance_1e15_S_m2": {"(001)": 0.383, "(100)": 0.384, "(010)": 0.371, "(110)": 0.416, "(101)": 0.394, "(011)": 0.418, "(111)": 0.416}}, "HSE06": {"rho_lambda_1e-16_ohm_m2": {"along a": 18.5, "along b": 17.2, "along c": 19.1, "mean": 18.2}, "mean_speed_1e5_m_s": 7.56, "ballistic_conductance_1e15_S_m2": {"(001)": 0.385, "(100)": 0.386, "(010)": 0.387, "(110)": 0.425, "(101)": 0.395, "(011)": 0.428, "(111)": 0.422}}, "r²SCAN with spin–orbit coupling": {"rho_lambda_1e-16_ohm_m2": {"along a": 20.2, "along b": 18.3, "along c": 22.2, "mean": 20.1}, "mean_speed_1e5_m_s": 6.32, "ballistic_conductance_1e15_S_m2": {"(001)": 0.341, "(100)": 0.351, "(010)": 0.357, "(110)": 0.389, "(101)": 0.357, "(011)": 0.388, "(111)": 0.384}}}, "at_0_K": {"Hall_coefficient_1e-10_m3_C": {"r²SCAN": {"equal_mean_free_paths": {"field along a": 0.07, "field along b": 8.81, "field along c": -0.31, "mean": 2.86}, "equal_relaxation_times": {"field along a": 2.95, "field along b": 17.9, "field along c": 1.79, "mean": 7.53}}}, "largest_change_of_a_component_with_finer_meshes_and_sheets_in_r²SCAN": {"equal_mean_free_paths": {"1e-10_m3_C": 0.021, "percent_of_the_largest_component": 0.2}, "equal_relaxation_times": {"1e-10_m3_C": 0.049, "percent_of_the_largest_component": 0.3}}}, "copper_calculated_likewise": {"Hall_coefficient_at_295_K_1e-10_m3_C": {"with_the_phonons'_scattering": {"r²SCAN": -0.399, "PBEsol": -0.389, "RPBE": -0.477}, "equal_mean_free_paths": {"r²SCAN": -0.357, "PBEsol": -0.358, "LAK": -0.35, "HSE06": -0.375}, "equal_relaxation_times": {"r²SCAN": -0.452, "PBEsol": -0.453, "LAK": -0.444, "HSE06": -0.472}}, "transverse_magnetoresistance_at_100_T_nm_percent": {"r²SCAN": 0.027, "PBEsol": 0.027, "LAK": 0.027, "HSE06": 0.028}}, "structure_in_r²SCAN": {"conventional_cell": {"lengths_A": [5.035, 7.821, 8.6977], "angles_deg": [90.0, 90.0, 90.0]}, "primitive_vectors_A": [[-2.5175, 3.9105, 4.3489], [2.5175, -3.9105, 4.3489], [2.5175, 3.9105, -4.3489]], "fractional_sites": [["Sr", 0.2671, 0.0171, 0.25], ["Sr", 0.7329, 0.9829, 0.75], ["Hg", 0.6879, 0.6664, 0.0215], ["Hg", 0.145, 0.6664, 0.4785], ["Hg", 0.855, 0.3336, 0.5215], ["Hg", 0.3121, 0.3336, 0.9785]]}, "notes_on_the_results": {"doubts": ["In HSE06 the program warned of a possible lower state, with a gap or unpaired spins, though true metals can get that warning too. None was searched for.", "For a field along at least one axis, the Hall coefficient's sign depends on the scattering."]}, "run_times": ["r²SCAN relaxation of the crystal, with a search for lower electronic states, in our DFT code (6 atoms): 647 s on 32 vCPUs (Intel Xeon).", "r²SCAN Fermi sheets at 295 K, with their orbits in a magnetic field, in our DFT code, in which at least one calculation stopped for want of memory: 97 s on 16 vCPUs (Intel Xeon).", "r²SCAN Fermi sheets at 295 K, with their orbits in a magnetic field, in our DFT code (6 atoms): 135 s on 16 vCPUs (Intel Xeon).", "r²SCAN Fermi sheets at 0 K, with their orbits in a magnetic field, in our DFT code, 2 runs (6 atoms): 39 to 239 s each on 16 vCPUs (AMD EPYC, Intel Xeon).", "PBEsol Fermi sheets at 295 K, with their orbits in a magnetic field, in our DFT code, in which at least one calculation stopped for want of memory: 53 s on 16 vCPUs (AMD EPYC).", "PBEsol Fermi sheets at 295 K, with their orbits in a magnetic field, in our DFT code (6 atoms): 49 s on 16 vCPUs (AMD EPYC).", "LAK Fermi sheets at 295 K, with their orbits in a magnetic field, in our DFT code, in which at least one calculation stopped for want of memory: 62 s on 16 vCPUs (AMD EPYC).", "LAK Fermi sheets at 295 K, with their orbits in a magnetic field, in our DFT code (6 atoms): 72 s on 16 vCPUs (Intel Xeon).", "HSE06 Fermi sheets at 295 K, with their orbits in a magnetic field, in our DFT code, in which at least one calculation stopped for want of memory: 122 s on 16 vCPUs (AMD EPYC).", "HSE06 Fermi sheets at 295 K, with their orbits in a magnetic field, in our DFT code (6 atoms): 147 s on 16 vCPUs (Intel Xeon).", "r²SCAN with spin–orbit coupling Fermi sheets at 295 K, with their orbits in a magnetic field, in our DFT code, in which at least one calculation stopped for want of memory: 279 s on 16 vCPUs (AMD EPYC 9755).", "r²SCAN with spin–orbit coupling Fermi sheets at 295 K, with their orbits in a magnetic field, in our DFT code (6 atoms): 136 s on 16 vCPUs (Intel Xeon).", "r²SCAN Fermi sheets at 295 K, for the sum over their triangles, in our DFT code (6 atoms): 31 s on 16 vCPUs (AMD EPYC).", "PBEsol Fermi sheets at 295 K, for the sum over their triangles, in our DFT code (6 atoms): 89 s on 16 vCPUs (Intel Xeon).", "LAK Fermi sheets at 295 K, for the sum over their triangles, in our DFT code (6 atoms): 105 s on 16 vCPUs (Intel Xeon).", "HSE06 Fermi sheets at 295 K, for the sum over their triangles, in our DFT code (6 atoms): 171 s on 16 vCPUs (Intel Xeon).", "r²SCAN with spin–orbit coupling Fermi sheets at 295 K, for the sum over their triangles, in our DFT code (6 atoms): 246 s on 16 vCPUs (Intel Xeon)."]}